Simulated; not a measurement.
{"formula": "BaYFeO4", "space_group": "Pnma", "property": "relaxed structure and formation energy", "method": {"name": "r²SCAN+U (U = 2.5 eV on Fe)", "program": "dft", "known_error": "On oxides and halides with a U in our tests, it missed measured formation enthalpies by 0.03 eV per atom and volumes by 1% on average. Its competing phases and elements may have used any of our builds. Put on one zero, their energies agreed within 0.13 meV per atom in nine of ten, but about one magnetic run in fifty ended in another state."}, "notes": ["A learned potential took the relaxation's first steps, and DFT finished it. No distortion of lower symmetry was looked for, except any that an order of spins or orbitals brings, so the crystal may be unstable against one.", "The hull is built from a list of measured and predicted phases of these elements, in the same method. Most of those were relaxed by a learned potential and then loosely by DFT, which in a few left the potential's cell as it was.", "The energies of the metals with a U, and of O₂, F₂ and Cl₂, each have a shift that is fitted to measured formation enthalpies.", "A label such as Ba1 counts that element's sites, in the structure's order.", "The formation energy is relative to bcc Ba, hcp Y (ferromagnetic in r²SCAN, unlike the real metal; the moments lower that metal by about 40 meV per Y atom), Fe's fitted energy and O₂'s fitted energy.", "Our list of phases has no other structure of this formula, so none was compared.", "In our tests on oxides, the gap in r²SCAN with a U missed measured ones by 0.5 eV on average, and was about as often too wide as too narrow.", "r²SCAN+U can choose the wrong magnetic order, or give one to a crystal that really has none."], "values": {"formation_energy_eV_per_atom": -2.96, "energy_above_hull_meV_per_atom": 0, "band_gap_eV": 2.61, "gap_is_direct": false, "least_direct_gap_eV": 2.67, "density_g_per_cm3": 5.97, "volume_Å3_per_atom": 13.76, "magnetic_order": "ferrimagnetic", "kind_of_order_is_decided_in_this_method": true, "net_moment_μB_per_formula_unit": 0.0, "dimensions_of_bonding": 3, "is_polar": false, "nearest_neighbours_Å": {"Fe–O": 1.86, "Y–O": 2.24, "Ba–O": 2.71}, "neighbours": {"Ba1": "12 O at 2.73 to 3.25 Å [BaO₁₂ cuboctahedron]", "Ba2": "11 O (7 at 2.71 to 2.85 and 4 at 3.20 to 3.22 Å)", "Y1 and Y2": "7 O at 2.24 to 2.38 Å", "Fe1": "5 O (1 at 1.86, 2 at 1.97 and 2 at 2.04 Å) [FeO₅ square pyramid]", "Fe2": "6 O at 1.97 to 2.11 Å [FeO₆ octahedron, angles 84 to 97°]", "O1": "1 Fe at 2.11 Å, 2 Y at 2.34 and 2.37 Å and 3 Ba (1 at 2.73 and 2 at 2.85 Å)", "O2": "2 Fe at 1.86 and 1.97 Å (167° apart) and 4 Ba (1 at 2.71, 2 at 2.85 and 1 at 3.21 Å)", "O3": "1 Fe at 2.04 Å, 3 Y (1 at 2.31, 1 at 2.34 and 1 at 2.38 Å) and 2 Ba at 3.20 and 3.25 Å", "O4": "2 Fe at 1.97 and 2.09 Å (174° apart), 1 Y at 2.36 Å and 3 Ba (1 at 2.76, 1 at 2.82 and 1 at 2.97 Å)", "O5": "1 Fe at 2.01 Å, 2 Y at 2.24 and 2.34 Å and 3 Ba (1 at 2.80, 1 at 3.02 and 1 at 3.22 Å)"}, "shortest_distances_of_other_pairs_Å": {"Y–Fe": 2.96, "Ba–Fe": 3.36, "Y–Y": 3.51, "Ba–Y": 3.68, "Fe–Fe": 3.8, "Ba–Ba": 3.9}, "lowest_mixture_of_other_formulas": [{"formula": "Ba2YFe3O8", "space_group": "P4/mmm", "share_of_atoms": 0.4, "formation_energy_eV_per_atom": -2.565, "structure_is_from": "the Materials Project"}, {"formula": "Ba6Y2Fe4O15", "space_group": "P2/c", "share_of_atoms": 0.386, "formation_energy_eV_per_atom": -2.765, "structure_is_from": "the Materials Project"}, {"formula": "Y2O3", "space_group": "Ia-3", "share_of_atoms": 0.214, "formation_energy_eV_per_atom": -3.96, "structure_is_from": "the Materials Project"}], "energy_above_that_mixture_meV_per_atom": -19}, "measured": ["Measured at 295 K: a = 13.145 Å, b = 5.695 Å and c = 10.248 Å (Wrobel et al., Inorganic Chemistry, 2013; COD 4334085). The relaxed volume is 0.4% larger. In the measured cell, the relaxed fractional coordinates put every atom within 0.08 Å of its measured place.", "Measured: volume 13.70 Å³/atom (295 K, diffraction)."], "structure": {"cell": {"a": 13.164, "b": 5.701, "c": 10.267}, "sites": [["Ba", "4c", 0.0856, 0.25, 0.1042], ["Ba", "4c", 0.2881, 0.25, 0.8264], ["Y", "4c", 0.0854, 0.25, 0.4856], ["Y", "4c", 0.3569, 0.25, 0.1903], ["Fe", "4c", 0.0309, 0.25, 0.7842], ["Fe", "4c", 0.3101, 0.25, 0.477], ["O", "4c", 0.2094, 0.25, 0.3177], ["O", "4c", 0.4126, 0.25, 0.6162], ["O", "8d", 0.0065, 0.0097, 0.6403], ["O", "8d", 0.1112, 0.0012, 0.8686], ["O", "8d", 0.2179, 0.0092, 0.5577]], "relaxed_in": "r²SCAN+U (U = 2.5 eV on Fe)", "before_relaxation": {"source": "a measured one from the Crystallography Open Database", "space_group": "Pnma", "cell": {"a": 13.145, "b": 5.695, "c": 10.248}, "sites": [["Ba", "4c", 0.0853, 0.25, 0.1042], ["Ba", "4c", 0.2884, 0.25, 0.8261], ["Y", "4c", 0.0855, 0.25, 0.4849], ["Y", "4c", 0.3566, 0.25, 0.1908], ["Fe", "4c", 0.0306, 0.25, 0.7838], ["Fe", "4c", 0.3102, 0.25, 0.478], ["O", "4c", 0.2086, 0.25, 0.3178], ["O", "4c", 0.4181, 0.25, 0.6144], ["O", "8d", 0.0048, 0.0087, 0.6422], ["O", "8d", 0.1107, 0.0023, 0.8678], ["O", "8d", 0.2174, 0.0089, 0.5596]]}}, "notes_on_the_results": {"notes": ["Through its 12 O, Ba1 shares faces with 5 Ba, 3 Y and 6 Fe, and corners with 5 Ba, 6 Y and 1 Fe. Through its 11 O, Ba2 shares faces with 3 Ba, 4 Y and 4 Fe, edges with 3 Y and 1 Fe, and corners with 9 Ba and 2 Y. Through its 7 O, Y1 shares faces with 3 Ba and 1 Fe, edges with 2 Ba, 5 Y and 1 Fe, and corners with 4 Ba, 1 Y and 2 Fe. Through its 7 O, Y2 shares faces with 4 Ba and 1 Fe, edges with 1 Ba, 3 Y and 2 Fe, and corners with 4 Ba, 1 Y and 2 Fe. Through its 5 O, Fe1 shares faces with 4 Ba, edges with 1 Ba and 3 Y, and corners with 2 Y and 3 Fe (Fe–O–Fe 167 to 174°). Through its 6 O, Fe2 shares faces with 6 Ba and 2 Y, and corners with 1 Ba, 2 Y and 3 Fe (Fe–O–Fe 167 to 174°).", "The relaxed crystal is itself among the listed phases, one from the Materials Project, and the Materials Project or the COD lists a sample in its space group.", "Occupations of the d shells' natural orbitals, out of 1 for each spin, with U = 2.5 eV on Fe: Fe1, majority 1.00 × 3, 0.99, 0.98 and minority 0.28, 0.25, 0.15 × 2, 0.10; Fe2, majority 1.00 × 2, 0.99 × 3 and minority 0.27 × 2, 0.11, 0.10 × 2.", "The band gap runs from the top of the valence bands at the zone-boundary point k = (0, 0, 0.5) in the spin of the positive moments to the bottom of the conduction bands at a point near k = (0.17, 0, 0) in the other. The least direct gap within one spin lies at a point near k = (0.33, 0, 0). Here k is in the reciprocal axes of the conventional cell."]}, "run_times": {"relaxation_and_ground_state": ["The learned potential PET-OMat, first guess at the structure, which DFT may not use (56 atoms): 8 s on 4 vCPUs (AMD EPYC).", "r²SCAN+U single point, 3 runs (56 atoms): from 41 s (16 k-points, light settings) to 1.9 min (60 k-points, spin-polarised) on 4 vCPUs, summing to 3.7 min.", "r²SCAN+U single point, 52 runs (spin-polarised): from 18 s (56 atoms, 16 k-points, light settings) to 6.2 min (112 atoms, 36 k-points) on 16 vCPUs, summing to 34 min.", "r²SCAN+U relaxation, 3 runs (spin-polarised): from 46 s (56 atoms, 16 k-points, 6 steps) to 82 s (112 atoms, 8 k-points, 7 steps) on 16 vCPUs (AMD EPYC), summing to 3.0 min.", "r²SCAN+U single point (56 atoms, 16 k-points, spin-polarised): 8.3 min on 4 vCPUs (Intel Xeon 6975P-C).", "r²SCAN+U single point with band energies, 3 runs (56 atoms, 72 k-points, spin-polarised): from 95 s (bands at 26 k-points) to 2.7 min (bands at 7 k-points) on 16 vCPUs, summing to 6.4 min.", "Together these used 12 vCPU-hours."]}}